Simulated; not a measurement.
{"material": "amorphous Hf₅₅Zr₄₅ oxide", "family": "amorphous high-κ oxides", "design": {"base": "Hf", "second": "Zr", "second_percent": 45, "third": null, "third_percent": 0, "fourth": null, "fourth_percent": 0, "nitrogen": 0}, "nominal_atomic_percent": {"Hf": 18.33, "O": 66.67, "Zr": 15.0}, "method": "The learned potential PET-MAD-S 1.6 cooled 6 melts of about 100 atoms (starting temperature 4200 to 4400 K) at 93 to 98 K/ps, with its pressure corrected to DFT's, to 45% of their starting temperature, and then to 300 K in a few ps. r²SCAN+rVV10 then relaxed each glass's atoms and volume at 0 K. Springs kept the hot anions from pairing. So fast a quench leaves more disorder than a real glass has, and the composition may really crystallise or unmix. VASP then calculated the cells in r²SCAN+rVV10 at one k-point, without spin. A cell counts as relaxed if no force is over 0.15 eV/Å. A learned potential proposes how the ions follow a strain or a field, and directions in which it slides are pinned. That can leave one cell's modulus a fifth too high. The moduli are Voigt's averages, an upper bound. Neighbours are counted within 1.32 times the cation's usual distance to its three nearest anions, and their means are over the cations. The mean bond length averages each kind of bond's median. The formation energy is from the elements' crystals and molecules, whose runs had their own cutoff and k-meshes, with no correction. The electrons' responses are plain r²SCAN's. The spectrum is of independent electrons on a finer mesh, with the empty bands raised by HSE06's shift. Tauc's line is fitted where α is 30,000 to 200,000 per cm, and no gap is given where it ends well below the cells' lowest transitions. The index is at 633 nm, from ε∞ in a finite field, with that spectrum's dispersion.", "check_against_measurements": {"summary": "Against measurements on dense films and bulk glasses of oxides and oxynitrides, this method's mean error, and its root-mean-square error in a change, were: density 1% low and 5% (45 cases); Young's modulus 18% low and 21% (29 cases); index 1% high and 3% (34 cases); dielectric constant κ 3% low and 37% (76 cases); Tauc gap 13% low and 23% (31 cases, and 1 with no value). Over amorphous materials of all sorts, they were 1% high and 2% for 50 bond lengths, and 1% high and 13% for 53 coordination numbers. No formation energy or thermal conductivity was compared.", "properties": {"density": {"bar": "met", "least_change_taken_as_resolved": "12%"}, "Young's modulus": {"bar": "missed, with an error in a change of 21% (23% among films), against a bar of 11% and 64% for predicting no change", "least_change_taken_as_resolved": "26%"}, "refractive index": {"bar": "missed, with an error in a change of 4.1% among films, against a bar of 3.5% and 19% for predicting no change", "least_change_taken_as_resolved": "7%"}, "dielectric constant κ": {"bar": "missed, with an error in a change of 37% (45% among films), against a bar of 15% and 90% for predicting no change", "least_change_taken_as_resolved": "57%"}, "Tauc gap": {"bar": "missed, with an error in a change of 23%, against a bar of 9% and 39% for predicting no change", "least_change_taken_as_resolved": "26%"}, "mean bond length": {"bar": "missed, with an error in a change of 2.7% among films, against a bar of 2% and 22% for predicting no change", "least_change_taken_as_resolved": "4%"}, "mean coordination number": {"bar": "missed, with an error in a change of 13% (15% among films), against a bar of 10% and 69% for predicting no change", "least_change_taken_as_resolved": "17%"}}}, "known_limit": "In the comparison with measurements, five of nine films with much La or Zr had a calculated κ of 1.6 to 1.8 times the measured one, though two of LaLuO₃ had a third too little. So a rise in κ that comes from adding either may not be real.", "density_g_per_cm3": {"mean": 7.589, "standard_error": 0.072, "cells": 6}, "youngs_modulus_gpa": {"mean": 145.791, "standard_error": 5.962, "cells": 5}, "refractive_index": {"mean": 2.126, "standard_error": 0.013, "cells": 4}, "static_dielectric_constant": {"mean": 20.394, "standard_error": 0.916, "cells": 4}, "tauc_gap_ev": {"mean": 5.24, "standard_error": 0.052, "cells": 4}, "mean_coordination": {"mean": 6.435, "standard_error": 0.033, "cells": 6}, "mean_bond_length_angstrom": {"mean": 2.113, "standard_error": 0.005, "cells": 6}, "formation_energy_ev_per_atom": {"mean": -3.699, "standard_error": 0.006, "cells": 6}, "reuss_lower_bound_on_youngs_modulus_gpa": 136.812, "neighbours": {"Hf": {"O": {"number": 6.4, "median_distance_angstrom": 2.098}}, "O": {"Hf": {"number": 1.76, "median_distance_angstrom": 2.098}, "Zr": {"number": 1.458, "median_distance_angstrom": 2.13}}, "Zr": {"O": {"number": 6.478, "median_distance_angstrom": 2.13}}}, "spectrum": {"note": "Near and below the gap it includes the defect states that so fast a quench leaves.", "photon_energy_ev": [4.2, 4.7, 5.2, 5.7, 6.2, 6.7, 7.2, 7.7, 8.2], "epsilon_2": [0.0, 0.002, 0.031, 0.347, 1.311, 2.778, 4.394, 5.291, 5.711]}, "notes_on_the_results": {"remarks": ["Cell 6 gave no elastic constants. They came out unstable, which this method's noise can cause.", "HSE06's highest filled and lowest empty levels at Γ, which may be a defect's, lie 5.05, 5.36, 4.61, 4.97 eV apart in the cells. It puts the six levels on each side of the gap 1.12 eV further apart, on average, than r²SCAN does.", "Tauc's line is fitted to the cells' mean r²SCAN spectrum of independent electrons, raised by that much, where α is 30,000 to 200,000 cm⁻¹. α first reaches 10,000 cm⁻¹ at 5.40 eV and 100,000 cm⁻¹ at 6.05 eV.", "The cells' own indices are 2.135, 2.139, 2.145, 2.087, and those cells' mean density is 7.583 g/cm³."]}, "run_times": ["melt and quench on the learned potential PET-MAD-S 1.6, 6 runs (99 to 102 atoms): 3,356 to 3,917 s each on 4 vCPUs (Intel Xeon).", "r²SCAN+rVV10 relaxation in VASP, 6 runs (99 to 102 atoms): 248 to 521 s each on 16 vCPUs (AMD EPYC, Intel Xeon).", "r²SCAN response to a field in VASP, 4 runs (99 to 102 atoms): 916 to 1,158 s each on 16 vCPUs (Intel Xeon).", "r²SCAN+rVV10 force constants in VASP, 4 runs (99 to 102 atoms): 535 to 755 s each on 16 vCPUs (AMD EPYC, Intel Xeon).", "r²SCAN+rVV10 elastic constants in VASP, 5 runs (99 to 102 atoms): 975 to 1,605 s each on 16 vCPUs (AMD EPYC, Intel Xeon).", "HSE06 levels in VASP, 4 runs (99 to 102 atoms): 173 to 360 s each on 16 vCPUs (AMD EPYC, Intel Xeon).", "r²SCAN optical spectrum in VASP, 4 runs (99 to 102 atoms): 589 to 939 s each on 16 vCPUs (AMD EPYC, Intel Xeon).", "r²SCAN+rVV10 elastic constants in VASP, with no result: 1,509 s on 16 vCPUs (AMD EPYC)."]}